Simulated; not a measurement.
{"formula": "ZnGeP2", "space_group": "I-42d", "property": "the gap, split-off energies, and Rashba and valley splittings of an insulator", "method": {"name": "a study of the band edges with spin–orbit coupling, starting from the crystal as relaxed in r²SCAN", "program": "dft", "settings": {"functional": "r2SCAN"}, "run_in": "r²SCAN with spin–orbit coupling", "as_run": ["The DFT code calculated the crystal again in r²SCAN with spin–orbit coupling, self-consistently and with no atom moved."], "in_general": "The DFT code finds the band edges self-consistently with spin–orbit coupling, on the ground state's structure. A Rashba or other linear coefficient is half the slope at which the spins' branches part, from where time reversal joins them. In r²SCAN, split-off energies lie typically 5% under the measurements in Carrier and Wei (arXiv:cond-mat/0403409). One giant Rashba splitting matches Sakano's photoemission (arXiv:1205.3005). The gaps are too narrow. The DFT code gives the levels and spins. Our own scripts take their differences and slopes, and take the crystal field out of a split-off energy by Hopfield's model."}, "notes": ["The DFT code calculated the crystal again in r²SCAN with spin–orbit coupling, self-consistently and with no atom moved."], "values": {"band_gap_with_spin–orbit_coupling_in_r²SCAN_in_eV": 1.42, "split-off_energy_of_the_valence_edge_in_r²SCAN_in_eV": 0.071, "spin_splitting_at_the_valence_edge_in_r²SCAN_in_meV": 0, "linear_coefficient_of_the_valence_edge's_spin_splitting_in_r²SCAN_in_eV_Å": 0.04, "share_of_Rashba's_pattern_in_the_valence_edge's_spins_in_r²SCAN_in_%": 0, "share_of_the_valence_edge's_spins_on_one_axis_in_r²SCAN_in_%": null, "overall_share_of_the_valence_edge's_spins_on_one_axis_in_r²SCAN_in_%": null, "split-off_energy_of_the_conduction_edge_in_r²SCAN_in_eV": null, "spin_splitting_at_the_conduction_edge_in_r²SCAN_in_meV": 0, "linear_coefficient_of_the_conduction_edge's_spin_splitting_in_r²SCAN_in_eV_Å": null, "share_of_Rashba's_pattern_in_the_conduction_edge's_spins_in_r²SCAN_in_%": null, "share_of_the_conduction_edge's_spins_on_one_axis_in_r²SCAN_in_%": null, "overall_share_of_the_conduction_edge's_spins_on_one_axis_in_r²SCAN_in_%": null, "valley_splitting_of_the_valence_edge_in_r²SCAN_in_meV": 0}, "structure": {"cell": {"a": 5.447, "c": 10.73}, "sites": [["Zn", "4a", 0, 0, 0], ["Ge", "4b", 0, 0, 0.5], ["P", "8d", 0.2542, 0.25, 0.125]], "relaxed_in": "r²SCAN", "starting_structure": "a measured one from the Crystallography Open Database"}, "notes_on_the_results": {"notes": ["Band gap with the coupling: 1.42 eV, indirect, from Γ to a point near k = (0.14, 0, 1), against 1.43 eV without it. Here k is in the reciprocal axes of the conventional cell.", "Without the coupling, the valence edge at Γ has three levels within 81 meV. With it, the second pair of levels there lies 66 meV lower than the first, and the third 124 meV lower. That fits one threefold level which the crystal field has split, with a split-off energy of 71 meV, though the levels' orbitals weren't examined.", "Without the coupling, the conduction edge isn't a threefold level that lies clear of the other bands, so it gets no split-off energy.", "Spins at the valence edge: the band's two branches lie within 1 meV of each other. Near Γ they have no splitting that is linear in k, or one with a coefficient under 0.05 eV Å.", "Spins at the conduction edge: the band's two branches lie within 1 meV of each other. The edge lies 0.156 Å⁻¹ from the zone-boundary point k = (0, 0, 1), where time reversal makes them meet, and 61 meV lower than the band there. That is more than the splitting, so the edge has been moved by something else, and no linear coefficient describes it."]}, "run_times": {"this_calculation": ["r²SCAN+SOC single point with band energies (8 atoms, 75 k-points, with a search for the band edges over many further k-points): 1.9 min on 16 vCPUs (Intel Xeon)."]}}